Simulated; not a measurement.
{"material": "amorphous Si₅₁B₂₅Zr₂₄ oxynitride with 24% N", "nominal_atomic_percent": {"B": 9.35, "N": 15.03, "O": 47.58, "Si": 19.07, "Zr": 8.97}, "how_its_cells_were_made": "The learned potential PET-MAD-S 1.6 cooled 6 melts of about 98 atoms (starting temperature 4100 to 4400 K) at 110 to 120 K/ps, with its pressure corrected to DFT's, to 45% of their starting temperature, and then to 300 K in a few ps. VASP, in r²SCAN+rVV10 without spin, then relaxed each glass's atoms and volume at 0 K. Springs kept the hot anions from pairing. So fast a quench leaves more disorder than a real glass has, and the composition may really crystallise or unmix.", "caution": "Some of these results are doubtful; see the notes after them.", "cell": "Number 5 of 6. One cell's values scatter about the glass's.", "atoms_in_the_cell": {"B": 9, "N": 15, "O": 47, "Si": 19, "Zr": 9}, "structure": {"method": "A learned potential's quench, last relaxed in r²SCAN+rVV10 by our DFT code.", "cubic_cell_side_angstrom": 10.627, "positions_angstrom": {"B": [[0.46, 4.79, 8.41], [6.34, 9.82, 2.06], [3.05, 8.03, 3.59], [7.29, 0.88, 0.53], [6.67, 3.53, 5.84], [7.75, 3.11, 10.3], [7.93, 10.0, 3.84], [8.75, 3.76, 4.02], [6.57, 0.21, 6.77]], "N": [[0.15, 0.82, 4.84], [3.34, 8.05, 5.22], [0.91, 8.71, 6.19], [0.33, 0.78, 2.02], [4.5, 2.78, 0.45], [2.69, 0.22, 5.77], [5.68, 3.74, 6.78], [1.47, 4.11, 9.18], [0.54, 5.23, 7.02], [1.76, 2.74, 6.59], [6.43, 8.59, 1.29], [7.45, 3.49, 4.79], [6.15, 0.46, 1.3], [4.69, 5.38, 4.66], [6.61, 9.71, 3.48]], "O": [[7.01, 7.05, 4.51], [8.38, 8.64, 10.08], [4.2, 4.47, 8.91], [0.41, 9.63, 10.59], [8.6, 0.44, 3.36], [9.5, 6.95, 3.38], [2.99, 5.21, 0.42], [7.88, 0.3, 6.53], [2.28, 0.69, 0.13], [9.47, 2.77, 3.27], [3.98, 8.51, 7.83], [8.56, 4.55, 7.1], [6.52, 8.59, 8.2], [2.24, 10.11, 8.68], [1.87, 2.94, 1.3], [8.6, 0.5, 0.51], [9.22, 9.03, 1.76], [8.68, 9.09, 4.71], [0.42, 0.76, 7.32], [3.61, 1.68, 8.47], [5.09, 6.99, 9.77], [7.87, 6.54, 8.68], [2.01, 9.05, 3.5], [7.0, 1.96, 10.24], [8.7, 3.41, 0.53], [5.65, 9.96, 6.11], [5.86, 0.96, 7.71], [5.53, 5.82, 1.83], [9.76, 4.45, 4.8], [0.03, 1.98, 9.92], [8.18, 4.75, 2.94], [3.59, 4.19, 2.71], [10.53, 5.18, 1.65], [3.04, 8.71, 0.33], [5.69, 2.6, 2.84], [9.2, 6.8, 5.93], [2.34, 6.6, 8.87], [8.35, 6.59, 1.08], [2.79, 6.71, 3.02], [9.15, 8.73, 7.69], [7.31, 4.01, 9.31], [5.36, 6.51, 7.07], [3.44, 1.13, 2.34], [9.89, 4.91, 9.2], [1.91, 4.78, 4.62], [4.34, 8.45, 3.01], [3.14, 5.21, 6.75]], "Si": [[8.02, 8.16, 8.62], [9.66, 5.27, 6.14], [8.58, 7.44, 4.59], [3.35, 3.8, 1.16], [9.97, 10.3, 1.02], [1.33, 1.28, 5.92], [4.94, 1.69, 1.73], [4.78, 5.14, 6.35], [10.0, 1.27, 3.44], [3.21, 5.35, 3.8], [2.04, 9.73, 10.27], [1.97, 1.27, 1.61], [8.04, 8.18, 0.96], [5.24, 7.58, 8.31], [1.83, 4.33, 6.18], [2.09, 9.35, 5.1], [9.2, 5.84, 2.24], [2.83, 5.17, 9.4], [8.34, 5.05, 8.6]], "Zr": [[9.78, 10.06, 6.39], [0.05, 3.7, 0.32], [6.05, 4.5, 3.2], [2.25, 7.43, 7.01], [4.66, 7.46, 1.08], [3.97, 10.56, 7.39], [5.49, 8.38, 4.69], [1.52, 1.75, 8.71], [5.22, 2.78, 8.89]]}}, "density": {"method": "The volume that VASP's r²SCAN+rVV10 gave after the learned potential's quench.", "known_error": "It was 4% from the measured density (root mean square) in 45 oxide glasses and dense films.", "g_per_cm3": 3.34}, "thermal_conductivity": {"method": "Calculated by the harmonic theory of Allen and Feldman, in r²SCAN+rVV10 without spin, by our plane-wave PAW DFT code. That relaxed the cell's atoms again at its volume, to 0.003 eV/Å, and found its force constants by perturbation theory, at 500 eV and Γ. They were interpolated to 4×4×4 wavevectors, with the long-ranged forces of the Born charges. A mode's diffusivity sums its couplings to the others by the heat flux, and we gave that sum's delta function a Gaussian's standard deviation of 1.6 meV, which is four spacings of the lower half of the modes. The modes have Bose–Einstein statistics, and the structure is frozen at every temperature. Anharmonicity, the long free paths of sound waves, any electrons' heat and a film's interfaces are left out.", "known_error": "It usually reads low, and it failed its check on films. For about 55 bulk oxide glasses at room temperature, it gave a median 0.8 of the measured value, and 0.65 to 1.1 for eight in ten. About a quarter of those were measured as diffusivities, which we multiplied by our own heat capacities. For 19 oxide and nitride films the median was 0.8 too, but that range was 0.5 to 1.6, and it predicted the changes between one laboratory's films no better than assuming none. In–Zn and In–Ga–Zn oxides read 0.45 to 0.75, and no oxide of Hf or Zr could be checked. Other temperatures are nearly unchecked, and the cold values can be much lower still, as Si₃N₄'s was at 100 K.", "at_300_k_w_per_m_k": 0.895, "along_x_y_and_z_at_300_k_w_per_m_k": [0.866, 0.931, 0.887], "by_temperature_w_per_m_k": {"100 K": 0.416, "150 K": 0.597, "200 K": 0.726, "250 K": 0.822, "300 K": 0.895, "400 K": 0.994, "500 K": 1.06, "600 K": 1.1}}, "dielectric_response": {"method": "Perturbation theory in r²SCAN+rVV10 by our DFT code, on a shifted 2×2×2 mesh, with the ions' part from the harmonic modes at Γ. One soft mode can dominate that part in a cell.", "known_error": "These weren't themselves checked against measurements. In 356 oxide cells both constants were a median 2% above those of a method in VASP, whose static constant erred by about 25% against measured oxides. That one was 1.6 to 1.8 times too high for five of nine films with much La or Zr, and only 0.4 to 0.6 of the four highest measured constants, those of Nb₂O₅, SrTa₂O₆, LaLuO₃ and a bismuth borate.", "electronic_dielectric_constant": 3.39, "static_dielectric_constant": 8.95, "mean_born_charges_e": {"B": 2.31, "N": -2.31, "O": -1.99, "Si": 3.38, "Zr": 4.79}}, "notes_on_the_results": {"caution": ["In this cell, as last relaxed in r²SCAN+rVV10 by our DFT code, boron has only two neighbours within 2 Å at 1 of 9 sites. The learned potential's fast quench often leaves such atoms, which a real glass needn't have. In r²SCAN+rVV10, cells with them typically have a harmonic mode at 1,800 to 2,100 cm⁻¹, which cells without them lack."]}, "run_times": ["r²SCAN+rVV10 relaxation, perturbation theory with a field and Allen–Feldman sums in our DFT code (99 atoms): 531 s on 16 vCPUs (AMD EPYC)."]}